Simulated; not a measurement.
{"series": "W in the voids of amorphous Ta–Si–N with about 2.5 to 3 Ta to each Si", "what_changes": "the share of N", "about": "These values are gathered from the members' own records, and the series may have further members that aren't given here. A pair of members is compared in the methods that have both. The methods disagree on it if two put it in opposite orders, each by more than any stated margin, and it's otherwise too close to tell if one is within that margin. Signs are counted likewise. A percentage is null where the mean size is within the margin. Agreement between methods doesn't show that they're right.", "quantities": [{"quantity": "the mean solution energy of an extra atom that was put into a void, against its element, in eV", "methods_and_checks": ["Plane-wave PAW DFT, on paths that a learned potential proposed, in cells of 100 to 120 atoms that learned potentials quenched. The other methods are single points on them, and PBEsol's and RPBE's are scaled to their own volumes. This missed its check. It rests on three loose measurements of Cu's activation energy, with a mark of 25% on average. The last probably includes the energy of solution, and our mean top over the element is 58% under it. We found no value that we could use for amorphous Ta–N, Ta–Si–N, Ti–Si–N, W–N or a carbide. In 32 scored cases in metallic glasses the same barrier was on average 53% off, and too low in all. So these single hops' barriers and rates shouldn't be taken for those of long-range diffusion. No solution energy was checked. Sites differ, so in nitrides and carbides a case's mean solution energy has a standard error of about 0.24 eV (34% of its typical size), and its mean barrier one of 0.23 eV (18%). In other hosts those are 0.16 eV (26%) and 0.18 eV (16%)."], "members": [{"member": "amorphous Ta₇₅Si₂₅", "note": "In 2 of 6 places it took a host atom's site.", "r²SCAN": 1.5, "PBEsol": 1.43, "RPBE": 1.38}, {"member": "amorphous Ta₅₀Si₂₀N₃₀", "note": "In 1 of 6 places it took a host atom's site. Its record has doubts on 1 of 6 places.", "PBEsol": 0.8, "RPBE": 0.98}, {"member": "amorphous Ta₃₆Si₁₄N₅₀", "note": "In 1 of 6 places it took a host atom's site. Its record has doubts on 4 of 6 places.", "PBEsol": 0.77, "RPBE": 1.41}]}, {"quantity": "the mean barrier of the lowest single hop that was found from where it came to rest, in eV", "methods_and_checks": ["Plane-wave PAW DFT, on paths that a learned potential proposed, in cells of 100 to 120 atoms that learned potentials quenched. The other methods are single points on them, and PBEsol's and RPBE's are scaled to their own volumes. This missed its check. It rests on three loose measurements of Cu's activation energy, with a mark of 25% on average. The last probably includes the energy of solution, and our mean top over the element is 58% under it. We found no value that we could use for amorphous Ta–N, Ta–Si–N, Ti–Si–N, W–N or a carbide. In 32 scored cases in metallic glasses the same barrier was on average 53% off, and too low in all. So these single hops' barriers and rates shouldn't be taken for those of long-range diffusion. No solution energy was checked. Sites differ, so in nitrides and carbides a case's mean solution energy has a standard error of about 0.24 eV (34% of its typical size), and its mean barrier one of 0.23 eV (18%). In other hosts those are 0.16 eV (26%) and 0.18 eV (16%)."], "members": [{"member": "amorphous Ta₇₅Si₂₅", "note": "In 2 of 6 places it took a host atom's site.", "r²SCAN": 1.32, "PBEsol": 1.26, "RPBE": 1.24}, {"member": "amorphous Ta₅₀Si₂₀N₃₀", "note": "In 1 of 6 places it took a host atom's site. Its record has doubts on 1 of 6 places.", "r²SCAN": 1.64, "PBEsol": 1.61, "RPBE": 1.44}, {"member": "amorphous Ta₃₆Si₁₄N₅₀", "note": "In 1 of 6 places it took a host atom's site. Its record has doubts on 4 of 6 places.", "PBEsol": 1.89, "RPBE": 1.79}]}, {"quantity": "the mean energy at that hop's top, against the guest's element, in eV", "methods_and_checks": ["Plane-wave PAW DFT, on paths that a learned potential proposed, in cells of 100 to 120 atoms that learned potentials quenched. The other methods are single points on them, and PBEsol's and RPBE's are scaled to their own volumes. This missed its check. It rests on three loose measurements of Cu's activation energy, with a mark of 25% on average. The last probably includes the energy of solution, and our mean top over the element is 58% under it. We found no value that we could use for amorphous Ta–N, Ta–Si–N, Ti–Si–N, W–N or a carbide. In 32 scored cases in metallic glasses the same barrier was on average 53% off, and too low in all. So these single hops' barriers and rates shouldn't be taken for those of long-range diffusion. No solution energy was checked. Sites differ, so in nitrides and carbides a case's mean solution energy has a standard error of about 0.24 eV (34% of its typical size), and its mean barrier one of 0.23 eV (18%). In other hosts those are 0.16 eV (26%) and 0.18 eV (16%)."], "members": [{"member": "amorphous Ta₇₅Si₂₅", "note": "In 2 of 6 places it took a host atom's site.", "r²SCAN": 2.82, "PBEsol": 2.69, "RPBE": 2.62}, {"member": "amorphous Ta₅₀Si₂₀N₃₀", "note": "In 1 of 6 places it took a host atom's site. Its record has doubts on 1 of 6 places.", "r²SCAN": 2.57, "PBEsol": 2.41, "RPBE": 2.41}, {"member": "amorphous Ta₃₆Si₁₄N₅₀", "note": "In 1 of 6 places it took a host atom's site. Its record has doubts on 4 of 6 places.", "r²SCAN": 3.39, "PBEsol": 2.65, "RPBE": 3.2}], "agreement": {"margin": 0.05, "all methods": {"on_each_member's_sign": {"agree": 3, "disagree": 0}, "on_each_pair's_order": {"agree": 2, "disagree": 0, "too_close_to_tell": 1}}, "PBEsol against r²SCAN": {"on_each_member's_sign": {"agree": 3, "disagree": 0}, "on_each_pair's_order": {"agree": 2, "disagree": 0, "too_close_to_tell": 1}, "mean_difference": -0.343, "mean_absolute_difference_as_percent_of_the_mean_size": 11.7, "mean_absolute_difference_in_changes_between_members_as_percent_of_their_mean_size": 74.4}, "RPBE against r²SCAN": {"on_each_member's_sign": {"agree": 3, "disagree": 0}, "on_each_pair's_order": {"agree": 3, "disagree": 0}, "mean_difference": -0.183, "mean_absolute_difference_as_percent_of_the_mean_size": 6.3, "mean_absolute_difference_in_changes_between_members_as_percent_of_their_mean_size": 4.9}}}]}